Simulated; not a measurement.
{"formula": "YMn6Ga2Sn4", "space_group": "P6/mmm", "property": "optical response and colour of a metal", "method": {"name": "r²SCAN", "program": "dft", "known_error": "In our tests on 21 metals, its reflectance near 633 nm missed the measured one by 4 percentage points in the median, but by 19 to 28 in copper, TiN and AuAl₂, and in an earlier test by 38 in VN."}, "notes": ["The spectrum is that of independent particles, without local fields or spin–orbit coupling. The free electrons' damping isn't calculated, but taken as 0.1 eV. The transitions between bands are smeared by 0.1 eV, and their lifetimes, which would smooth peaks and dips, are left out.", "A reflectance is a flat surface's at normal incidence, and the colour is that of its mirror reflection in daylight. They and ε are means over polarisations. The film is free-standing and has that mean ε, and the sunlight is AM1.5G. The sphere is far smaller than the wavelength, and a value for a range is a mean over photon energy.", "These are the figures of the magnetic order that is given, and can change much with that order. The plasma energy and colour can be far off if the moments are false.", "The lowest plasmon is taken as the first energy at which ε₁ rises through zero with an ε₂ under 2, or under 5 if that zero is sharp. The strongest peak of energy loss can lie far higher. Over 8 eV ε₁ often grazes zero, so the plasmon can be many eV wide, and another zero could have counted. Its energy hasn't been tested against measurement.", "The remaining notes are on the crystal's structure and ground state.", "r²SCAN puts grey tin, the reference for Sn, about 0.1 eV per atom too far below white tin, the metal (against the real difference in Mehl et al., arXiv:2010.07168). So a metal's formation energy can be about 0.1 eV too high for each Sn atom, as our fit to measured intermetallics also finds, with a wide scatter. That changes its energy above the hull only where elemental Sn is a competing phase.", "r²SCAN can give a metal moments that are too large, or that the real one lacks, and can choose the wrong order.", "r²SCAN's large moments on Mn made several metals' volumes over 5% too large in our tests."], "caution": "The crystal's structure or ground state is in some doubt; see the notes after the results.", "values": {"unscreened_plasma_energy_of_free_electrons_eV": 3.78, "least_unscreened_plasma_energy_over_polarisations_eV": 3.3, "polarisation_of_plasmon_and_onset": "across c", "lowest_plasmon_eV": 14.72, "interband_onset_eV": null, "reflectance_percent": {"450 nm": 48, "550 nm": 56, "633 nm": 58, "650 nm": 59}, "permittivity_at_633_nm": {"ε1": -4.5, "ε2": 20}, "interband_ε2": {"0.5 eV": 84, "0.75 eV": 58, "1 eV": 44, "1.25 eV": 31, "1.5 eV": 25, "2 eV": 19, "3 eV": 12, "5 eV": 9.7}, "plasmonic_quality_−ε1/ε2_at_633_nm": 0.23, "colour_CIELAB": {"L*": 80, "a*": 0, "b*": 7, "C*": 7}, "sunlight_absorbed_by_an_opaque_piece_percent": 39, "daylight_through_a_10_nm_film_percent": 26, "width_of_hyperbolic_range_eV": 0.0, "absorption_of_a_small_sphere_in_water_um2_per_um3": {"400 to 700 nm": 18, "700 to 1350 nm": 4.9}, "mean_interband_ε2_from_800_to_2500_nm": 46}, "structure": {"cell": {"a": 5.582, "c": 8.936}, "sites": [["Y", "1a", 0, 0, 0], ["Mn", "6i", 0.5, 0, 0.2311], ["Ga", "2c", "1/3", "2/3", 0], ["Sn", "2d", "1/3", "2/3", 0.5], ["Sn", "2e", 0, 0, 0.3358]], "relaxed_in": "r²SCAN", "starting_structure": "a guess, made by putting other elements into another crystal's structure, and relaxing or resizing it with learned potentials"}, "ground_state": {"method": "r²SCAN", "program": "dft", "energy_above_hull_meV_per_atom": 16, "magnetic_order": "ferromagnetic", "kind_of_order_is_decided_in_this_method": false}, "notes_on_the_results": {"notes": ["The free electrons' plasma energy is 3.78 eV (4.0 across c and 3.3 along c). The plasmon is given for light polarised across c, where the crystal conducts best. That polarisation's ε₁ first rises through zero at 3.32 eV, but with an ε₂ of 11 that is too damped to count as a plasmon. The lowest zero that is sharp, or has little loss, is the plasmon at 14.72 eV.", "For light polarised across c, the ε₂ of the transitions between bands is already over 1 at 0.3 eV, the lowest energy that is looked at, so no onset is given. A clear window, in which it stays under 1 just above the plasmon, is looked for only where the plasmon lies under 5 eV.", "The absorption of a small sphere of it in water has no strong, clear peak between 0.5 and 5 eV, but rises to 56 μm² per μm³ by 5 eV. The sphere's plasmon needs ε₁ near −3.5 and a small ε₂.", "From 3.33 eV to 3.69 eV, ε₁ is negative for one polarisation and positive for another, and that is the widest of several such stretches. But to count as hyperbolic it has to be larger in size than ε₂ in both, and no such range is 0.05 eV wide. Within that stretch it comes nearest at 3.58 eV, where ε is 0.70 + 12i across c and −0.79 + 13i along c.", "The remaining notes are on the crystal's structure and ground state.", "The magnetic order is undecided, since the lowest states are too close to rank with confidence."]}, "run_times": {"this_property": ["r²SCAN single point with independent-particle optics (13 atoms, 600 k-points, 212 bands, k·p interpolation between the k-points, spin-polarised): 2.1 min on 16 vCPUs (AMD EPYC)."]}}